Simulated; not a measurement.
{"what": "The passage of one Au atom through monolayer 1H-MoSe₂ with two Se vacancies, one in each face and as close as they can be.", "series": ["Metals through monolayer 1H-MoSe₂ with two Se vacancies, one in each face and as close as they can be (the metal changes)", "Au through openings in monolayer 1H-MoSe₂ (the opening changes)", "Au through sheets with two chalcogen vacancies, one in each face and as close as they can be (the sheet changes)"], "method": "Plane-wave PAW DFT in our DFT code, with a smooth cutoff about 450 eV, Gaussian smearing of 0.01 eV, a dipole correction and a search for lower electronic states at each minimum and top. Structures, and every value that names no other method, are from r²SCAN+rVV10 on Γ alone, at its own lattice constant. The values of HSE06+rVV10, rev-vdW-DF2, RPBE are single points at those structures, and not their own minima or saddles. HSE06's rVV10 has our DFT code's own fitted damping. RPBE has no dispersion. Each value under energies includes the change that r²SCAN+rVV10 gave on a Γ-centred 3×3 k-mesh. The periodic cell is neutral, with one guest, and the sheet free-standing, with no substrate, metal film or field. Energies are static, with no zero-point or thermal terms, and with collinear spin and no spin–orbit coupling.", "search": "The learned potential PET-MAD-S 1.6 proposed the structures: it dropped the atom on up to ten spots of each face (or of one, where they're alike) and put it at 16 random places in the sheet, all within 2.5 Å of the defect's middle, and relaxed 14 ways through, of which 1 had its minima relaxed in DFT. The minima and tops given here were then relaxed in r²SCAN+rVV10, with every atom free and the cell fixed, the tops by a climbing elastic band. The atom was also dropped into the widest channel in r²SCAN+rVV10 itself. The path is the lowest over all those hops, which may be joined through copies by symmetry. Hops that looked far lower than the highest weren't climbed. No path was tried on which the atom stays behind in place of one of the sheet's, so a lower route may exist.", "lab_check": "The barriers are unchecked, as we found no measured one for a metal's passage through a known opening. Against related measurements, mostly on supported sheets or bulk crystals, r²SCAN+rVV10 missed two of our marks. Taking a top under the free atom's energy plus 0.3 eV as passable, it gave 4 of 5 reported outcomes (3 of them inferred with DFT's help), but not the only one that was blocked, Au at bilayer silica. For K on graphene it gave a binding 46% (0.46 eV) stronger, and a height just over 7% lower, than those on graphite, against marks of 25% and 7%. It met our marks on 6 bond lengths in graphene's holes (1.2% off on average; 4 are EXAFS fits of N-doped carbon powders) and on adatoms' sites and magnetism (5 of 6 right, but not Co's site).", "known_errors": "The search can miss a lower path or minimum. A second one, with other random starts and twice the effort, moved 5 of 58 random cases' barriers by over 0.1 eV: one down by 0.4 eV (53%), and four up by 8 to 14%. Another learned potential led DFT to a barrier over 0.1 eV lower in 2 of 27 (by 4 to 5%), and to such a deeper minimum in 1 of 28 (by 7% of its binding). Cells about twice as large moved 10 barriers by 0.05 eV on average (1.5% of their mean, but 45% of the smallest), and their binding energies by up to 7%, though the cases that depend most on the k-mesh weren't among them. In 4 cases VASP, on the same structures, differed by up to 0.02 eV in the barrier (at most 8%) and up to 0.13 eV in the binding energy (29% of that one).", "definitions": "A minimum counts if the guest has pulled none of the sheet's atoms from its place and lies within 3.3 Å of the defect's axis, or else only where no other was found. A landing is the lowest such one that an atom dropped from that side relaxed into, which can lie within the sheet, or at which the proposed paths stopped at over 2.2 Å from the middle on that side, if the way from there has the same top. A barrier is the path's top over that landing, so it leaves out the energy to get away again afterwards. The binding energy is the free atom's and the empty sheet's, less that of the deepest minimum that counts, which needn't lie on the path. A height is over the sheet's middle plane, as that lies about the atom. The solid metal is fcc Au.", "empty_sheet": {"cell": "Mo27Se52", "unstrained_lattice_constant_A": 3.304, "faces_are_alike": true, "widest_straight_channel_radius_to_the_nuclei_A": 1.78, "cell_moment_muB": {"r²SCAN+rVV10": 0.0, "HSE06+rVV10": 0.0, "rev-vdW-DF2": 0.0, "RPBE": 0.0}, "highest_filled_and_lowest_empty_level_from_the_upper_vacuum_eV": {"r²SCAN+rVV10": [-5.6, -4.43], "HSE06+rVV10": [-5.84, -4.25]}, "about": "This is the lowest form that was found from starts near the plain cut. One whose atoms have hopped to other sites could be lower.", "largest_move_as_the_opening_relaxed_A": 0.28}, "free_atom_moment_muB": {"r²SCAN+rVV10": 1.0, "HSE06+rVV10": 1.0, "rev-vdW-DF2": 1.0, "RPBE": 1.0}, "energies": {"barrier_from_above_eV": {"r²SCAN+rVV10": 2.25, "HSE06+rVV10": 2.22, "rev-vdW-DF2": 2.31, "RPBE": 2.63}, "binding_energy_eV": {"r²SCAN+rVV10": 3.14, "HSE06+rVV10": 3.18, "rev-vdW-DF2": 2.74, "RPBE": 1.8}, "top_over_the_free_atom_eV": {"r²SCAN+rVV10": -0.89, "HSE06+rVV10": -0.97, "rev-vdW-DF2": -0.44, "RPBE": 0.83}, "deepest_minimum_over_the_solid_metal_eV": {"r²SCAN+rVV10": 0.67}, "top_over_the_solid_metal_eV": {"r²SCAN+rVV10": 2.92}, "deepest_minimum_over_an_adatom_on_the_perfect_sheet_eV": {"r²SCAN+rVV10": -2.11, "HSE06+rVV10": -2.3, "rev-vdW-DF2": -1.8, "RPBE": -1.47}, "top_over_an_adatom_on_the_perfect_sheet_eV": {"r²SCAN+rVV10": 0.14, "HSE06+rVV10": -0.08, "rev-vdW-DF2": 0.5, "RPBE": 1.15}}, "agreement": {"barrier_from_above": "The 4 functionals span 0.41 eV (18% of r²SCAN+rVV10's value), and agree on the sign.", "binding_energy": "The 4 functionals span 1.38 eV (44% of r²SCAN+rVV10's value), and agree on the sign.", "top_over_the_free_atom": "The 4 functionals span 1.80 eV (202% of r²SCAN+rVV10's value), and differ in sign."}, "rates": {"about": "log₁₀ of the passages a second of an atom at the upper landing, by Arrhenius's law with an assumed, and not calculated, attempt frequency of 10¹³ per second. It leaves out getting away on the far side, and the atom's leaving by easier ways.", "at_100_C": {"r²SCAN+rVV10": -17.4, "HSE06+rVV10": -17.0, "rev-vdW-DF2": -18.2, "RPBE": -22.5, "spread_in_decades": 5.5}, "at_400_C": {"r²SCAN+rVV10": -3.8, "HSE06+rVV10": -3.6, "rev-vdW-DF2": -4.3, "RPBE": -6.7, "spread_in_decades": 3.1}}, "landing_from_above": {"height_A": 2.12, "nearest_neighbours_A": {"Mo": [2.71, 2.73, 2.73]}, "guest_hirshfeld_moment_muB": 0.03, "guest_bader_charge_e": -0.25, "largest_move_of_a_sheet_atom_A": 0.17, "cell_moment_muB": {"r²SCAN+rVV10": 1.0, "HSE06+rVV10": 1.0, "rev-vdW-DF2": 1.0, "RPBE": 1.0}, "highest_filled_and_lowest_empty_level_from_the_upper_vacuum_eV": {"r²SCAN+rVV10": [-4.79, -4.18], "HSE06+rVV10": [-5.19, -4.01]}}, "top_of_the_path": {"height_A": 0.0, "nearest_neighbours_A": {"Mo": [2.38, 2.38, 2.42]}, "guest_hirshfeld_moment_muB": 0.02, "guest_bader_charge_e": -0.71, "sheet_bonds_opened": ["Mo–Mo from 2.82 to 4.29 Å", "Mo–Mo from 2.82 to 4.06 Å", "Mo–Mo from 2.82 to 4.06 Å"], "largest_move_of_a_sheet_atom_A": 0.8, "cell_moment_muB": {"r²SCAN+rVV10": 1.0, "HSE06+rVV10": 1.0, "rev-vdW-DF2": 1.0, "RPBE": 1.0}, "highest_filled_and_lowest_empty_level_from_the_upper_vacuum_eV": {"r²SCAN+rVV10": [-5.3, -4.61], "HSE06+rVV10": [-5.58, -4.64]}, "energy_of_bending_the_sheet_alone_eV": 3.7}, "path": {"about": "From above to below, in r²SCAN+rVV10, without the finer mesh. Energies count from the landing from above, and the images' include the smearing's entropy.", "steps": [{"minimum_eV": 0.0, "height_A": 2.12, "nearest_neighbours_A": {"Mo": [2.71, 2.73, 2.73]}}, {"hop": "climbed", "top_eV": 2.27, "images_height_A": [2.12, 1.64, 0.96, 0.0, -0.78, -1.42, -1.83, -2.12], "images_eV": [0.0, 0.87, 1.9, 2.27, 2.04, 1.33, 0.4, 0.0], "images_cell_moment_muB": [1.0, 1.0, 1.0, 1.0, 1.0, 1.0, 1.0, 1.0]}, {"minimum_eV": 0.0, "height_A": -2.12, "nearest_neighbours_A": {"Mo": [2.71, 2.73, 2.73]}}], "crosses_this_far_from_the_axis_A": 0.1}, "structures": {"about": "Cartesian positions in Å, from r²SCAN+rVV10, of the guest and of 24 of the sheet's atoms about its way.", "cell": [[14.866, 8.583, 0.0], [-14.866, 8.583, 0.0], [0.0, 0.0, 17.0]], "empty": ["Mo 3.24 -1.87 0.00", "Mo 1.41 0.81 0.00", "Se 3.15 0.02 1.65", "Se 3.15 0.02 -1.65", "Mo 4.89 0.96 0.00", "Mo -1.41 0.81 0.00", "Mo -3.28 3.76 0.00", "Se -1.59 2.72 1.65", "Se -1.59 2.72 -1.65", "Mo 0.00 3.74 0.00", "Se 1.59 2.72 1.65", "Se 1.59 2.72 -1.65", "Mo 3.28 3.76 0.00", "Mo -1.62 -4.72 0.00", "Mo -3.24 -1.87 0.00", "Se -1.56 -2.74 1.65", "Se -1.56 -2.74 -1.65", "Mo 1.62 -4.72 0.00", "Mo 0.00 -1.63 0.00", "Se 1.56 -2.74 1.65", "Se 1.56 -2.74 -1.65", "Mo -4.89 0.96 0.00", "Se -3.15 0.02 1.65", "Se -3.15 0.02 -1.65"], "landing_from_above": ["Au 0.00 0.03 2.15", "Mo 3.28 -1.88 0.02", "Mo 1.58 0.82 0.06", "Se 3.28 0.01 1.69", "Se 3.21 0.01 -1.64", "Mo 4.94 0.95 0.00", "Mo -1.57 0.81 0.06", "Mo -3.29 3.78 0.00", "Se -1.63 2.78 1.66", "Se -1.61 2.72 -1.61", "Mo 0.00 3.76 0.02", "Se 1.64 2.79 1.66", "Se 1.61 2.72 -1.61", "Mo 3.29 3.78 0.00", "Mo -1.63 -4.72 0.00", "Mo -3.28 -1.88 0.02", "Se -1.61 -2.79 1.67", "Se -1.58 -2.73 -1.63", "Mo 1.63 -4.72 0.00", "Mo -0.01 -1.68 0.05", "Se 1.60 -2.79 1.67", "Se 1.57 -2.73 -1.63", "Mo -4.94 0.95 0.00", "Se -3.28 0.01 1.69", "Se -3.21 0.00 -1.64"], "top_of_the_path": ["Au 0.00 0.10 0.00", "Mo 3.27 -1.86 0.00", "Mo 2.15 1.13 0.00", "Se 3.42 -0.02 1.76", "Se 3.42 -0.02 -1.76", "Mo 5.05 0.90 0.00", "Mo -2.15 1.13 0.00", "Mo -3.31 3.89 0.00", "Se -1.69 2.91 1.70", "Se -1.69 2.91 -1.70", "Mo 0.00 3.77 0.00", "Se 1.69 2.91 1.70", "Se 1.69 2.91 -1.70", "Mo 3.31 3.89 0.00", "Mo -1.72 -4.78 0.00", "Mo -3.27 -1.86 0.00", "Se -1.69 -2.90 1.71", "Se -1.69 -2.90 -1.71", "Mo 1.72 -4.78 0.00", "Mo 0.00 -2.32 0.00", "Se 1.69 -2.90 1.71", "Se 1.69 -2.90 -1.71", "Mo -5.05 0.89 0.00", "Se -3.42 -0.02 1.76", "Se -3.42 -0.02 -1.76"]}, "run_times": ["relaxation with r²SCAN+rVV10 in our DFT code (3 atoms): 7 s on 8 vCPUs (AMD EPYC).", "starting structures, relaxed by the learned potential PET-MAD-S 1.6 (79 atoms): 41 s on 4 vCPUs (AMD EPYC).", "r²SCAN+rVV10 relaxations in our DFT code, with searches for lower electronic states, 17 runs (79 to 80 atoms): 153 to 462 s each on 16 vCPUs (AMD EPYC, Intel Xeon).", "a search for resting places and paths, by the learned potential PET-MAD-S 1.6 (80 atoms): 1,105 s on 8 vCPUs (AMD EPYC).", "r²SCAN+rVV10 climbing elastic band in our DFT code, with a search for lower electronic states at its top (80 atoms): 1,896 s on 16 vCPUs (AMD EPYC).", "single points in our DFT code, with searches for lower electronic states, by r²SCAN+rVV10, rev-vdW-DF2, RPBE, 4 runs (1 to 80 atoms): 32 to 1,746 s each on 16 vCPUs (AMD EPYC, Intel Xeon).", "HSE06+rVV10 single point in our DFT code, started from r²SCAN+rVV10's, with searches for lower electronic states, 4 runs (1 to 80 atoms): 14 to 57 s each on one H200.", "single points in our DFT code, with searches for lower electronic states, by r²SCAN+rVV10 (79 atoms): 2,094 s on 16 vCPUs (Intel Xeon).", "r²SCAN+rVV10 relaxation of the solid metal in our DFT code (1 atoms): 7 s on 8 vCPUs (AMD EPYC)."]}